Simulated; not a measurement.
{"formula": "Sr2Ir2InSn3", "space_group": "Cm", "property": "plasma frequency and Fermi velocity", "method": {"name": "r²SCAN", "program": "The DFT code and BoltzTraP2 26.3.1", "known_error": "In our tests on 28 metals, its plasma frequencies missed the measured ones by 13% in the median and were mostly too high, most of all in the magnets Fe and FeSn, at 1.7 and 2.6 times the measured."}, "notes": ["BoltzTraP2 interpolated the bands from 760 irreducible k-points. The sums over the Fermi surface are at 300 K, without spin–orbit coupling. The plasma frequency is Drude's, unscreened. All electrons are taken to have one mean free path λ, which isn't calculated. Correlations that make electrons heavier are left out."], "values": {"plasma_frequency_eV": 3.92, "rms_fermi_velocity_1e5_m_per_s": 5.66, "resistivity_times_mean_free_path_1e-16_ohm_m2": 19.1, "lowest_plasma_frequency_eV": 3.18, "highest_plasma_frequency_eV": 4.82, "resistivity_times_mean_free_path_along_best_axis_1e-16_ohm_m2": 13.4, "resistivity_times_mean_free_path_along_worst_axis_1e-16_ohm_m2": 25.9}, "structure": {"cell": {"a": 11.527, "b": 4.398, "c": 7.669, "beta": 90.37}, "sites": [["Sr", "2a", 0, 0, 0], ["Sr", "2a", 0.1208, 0, 0.5019], ["Ir", "2a", 0.2754, 0, 0.9976], ["Ir", "2a", 0.8438, 0, 0.509], ["In", "2a", 0.4073, 0, 0.3021], ["Sn", "2a", 0.4042, 0, 0.698], ["Sn", "2a", 0.7142, 0, 0.8052], ["Sn", "2a", 0.7203, 0, 0.2029]], "relaxed_in": "r²SCAN", "starting_structure": "a calculated one from the Open Quantum Materials Database"}, "ground_state": {"method": "r²SCAN", "program": "dft", "energy_above_hull_meV_per_atom": 0, "magnetic_order": "none"}, "notes_on_the_results": {"notes": ["The plasma frequency is 4.82 eV along b, 3.58 along c and 3.18 along a, with a root mean square of 3.92. On their own k-mesh, these sums have 0.45 states per eV and atom at the Fermi level.", "The resistivity times λ is 13.4 × 10⁻¹⁶ Ω m² along b, 22.5 at 9° from c and 25.9 at 9° from the normal to the bc plane, with a harmonic mean of 19.1."]}, "run_times": {"this_property": ["r²SCAN single point with band energies, 5 runs (8 atoms, 240 k-points): from 19 s (bands at 112 k-points) to 43 s (bands at 760 k-points) on 16 vCPUs (AMD EPYC), summing to 2.4 min.", "BoltzTraP2, band interpolation and Boltzmann transport, 3 runs (8 atoms, 5 bands): from 5 s (112 irreducible k-points) to 7 s (760 irreducible k-points) on 4 vCPUs (AMD EPYC), summing to 18 s.", "Together these used 39 vCPU-minutes."]}}